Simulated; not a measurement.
{"formula": "ZrTi3In3", "space_group": "P6_3/m", "property": "a calculation that gave no result", "of": {"calculation": "magnetocrystalline anisotropy", "settings": {"functional": "r2SCAN", "self-consistent": false}}, "method": {"name": "magnetocrystalline anisotropy, for the crystal as relaxed in r²SCAN", "program": "dft"}, "notes": ["The remaining notes are on the crystal's structure and ground state.", "r²SCAN can give a metal moments that are too large, or that the real one lacks, and can choose the wrong order."], "caution": "The crystal's structure or ground state is in some doubt; see the notes after the results.", "structure": {"cell": {"a": 8.205, "c": 4.801}, "sites": [["Zr", "2c", "1/3", "2/3", 0.25], ["Ti", "6h", 0.0197, 0.2183, 0.25], ["In", "6h", 0.4497, 0.3707, 0.25]], "relaxed_in": "r²SCAN", "starting_structure": "a calculated one from the Alexandria database"}, "ground_state": {"method": "r²SCAN", "program": "dft", "energy_above_hull_meV_per_atom": 93, "magnetic_order": "ferrimagnetic", "kind_of_order_is_decided_in_this_method": false}, "notes_on_the_results": {"notes": ["The anisotropy is not settled, since the spins' response to spin–orbit coupling could not be solved.", "The remaining notes are on the crystal's structure and ground state.", "The magnetic order is undecided, since the lowest states are too close to rank with confidence.", "In its magnetic order, a distortion shifts atoms by up to 0.02 Å, which is averaged out in the structure that is given."]}, "run_times": {"this_calculation": ["r²SCAN single point with force-theorem magnetic anisotropy, stopped by an error (14 atoms, 150 k-points, spin-polarised): 2.6 min on 16 vCPUs (Intel Xeon)."]}}